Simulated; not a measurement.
{"formula": "Sb2S3", "space_group": "R-3m", "property": "phonon spectrum", "method": {"name": "harmonic phonons by finite displacements in r²SCAN+rVV10", "program": "Our DFT code for the forces and phonopy 4.13 for the interpolation, with our own scripts for the force constants and sums", "known_error": "In our tests of r²SCAN, 11 of 136 crystals with a measured structure had an imaginary mode, and in 7 crystals whose lowest mode was at 20i to 73i cm⁻¹, VASP's lay within 9 cm⁻¹ of it."}, "notes": ["The force constants are from frozen waves at 4 distinct wavevectors, on a superlattice that is at least 7 Å across.", "The LO–TO splitting is from Born charges and ε∞ found by perturbation theory in our DFT code with r²SCAN.", "The zone's boundary is listed only where a wave doubles the cell.", "The dispersion's lines are in the reciprocal axes of the conventional cell, and run from Γ up to the wave that doubles the primitive cell. A point with * is interpolated, which is least sure for the lowest branches, and can make a real mode imaginary. At ζ = 0 the longitudinal modes have their shift for that direction. On a superlattice under 10 Å across, a low mode with * can be off by half or more, as one was in our test of HfVGe.", "A negative frequency is an imaginary one.", "Wavevectors q are in the reciprocal axes of the conventional cell.", "The values leave out spin–orbit coupling.", "The remaining notes are on the crystal's structure and ground state.", "Without spin–orbit coupling, a narrow gap in r²SCAN+rVV10 of a compound of Sb, Te, Hg or Tl can be too wide as well as too narrow."], "caution": "Some of these results are doubtful; see the notes after them.", "structure": {"cell": {"a": 3.891, "c": 27.869}, "sites": [["Sb", "6c", 0, 0, 0.3983], ["S", "3a", 0, 0, 0], ["S", "6c", 0, 0, 0.2172]], "relaxed_in": "r²SCAN+rVV10", "starting_structure": "a calculated one from the Alexandria database"}, "values": {"has_imaginary_modes": true, "most_imaginary_frequency_cm-1": -56, "most_imaginary_at": "q = (0, 1/2, 1)", "highest_frequency_cm-1": 291, "optical_frequencies_at_gamma_cm-1": [51, 51, 77, 77, 106, 196, 196, 216, 216, 238, 262, 291], "frequencies_at_zone_boundary_cm-1": {"q = (0, 1/2, 1)": [-56, 44, 65, 75, 87, 100, 128, 135, 148, 183, 198, 216, 227, 251, 251], "q = (1/2, 0, 1/2)": [-49, -4, 66, 75, 86, 87, 132, 137, 163, 178, 186, 213, 231, 246, 258], "q = (0, 0, 3/2)": [18, 18, 35, 50, 50, 98, 102, 102, 187, 187, 219, 219, 252, 279, 287]}, "dispersion_cm-1": {"(ζ, 0, 0)": {"ζ = 0": [0, 0, 0, 51, 51, 77, 106, 196, 196, 214, 216, 238, 262, 263, 291], "ζ = 3/8*": [-36, 49, 62, 70, 100, 113, 136, 149, 157, 182, 199, 204, 231, 250, 261], "ζ = 3/4*": [32, 57, 59, 63, 98, 119, 152, 160, 188, 188, 197, 224, 238, 258, 269], "ζ = 9/8*": [21, 39, 53, 59, 77, 96, 114, 184, 195, 207, 212, 217, 250, 271, 282], "ζ = 3/2": [-56, 44, 65, 75, 87, 100, 128, 135, 148, 183, 198, 216, 227, 251, 251]}, "(ζ, ζ, 0)": {"ζ = 0": [0, 0, 0, 51, 51, 77, 106, 196, 196, 214, 216, 238, 262, 263, 291], "ζ = 1/6*": [30, 50, 64, 74, 103, 119, 146, 171, 173, 188, 189, 216, 240, 248, 263], "ζ = 1/4*": [45, 45, 76, 77, 106, 129, 138, 155, 166, 176, 182, 188, 216, 238, 244], "ζ = 1/3*": [51, 51, 83, 83, 108, 123, 155, 158, 166, 178, 180, 181, 183, 232, 232], "ζ = 1/2": [-56, 44, 65, 75, 87, 100, 128, 135, 148, 183, 198, 216, 227, 251, 251]}, "(0, 0, ζ)": {"ζ = 0": [0, 0, 0, 51, 51, 77, 77, 106, 196, 196, 216, 216, 251, 275, 291], "ζ = 3/8*": [8, 8, 13, 51, 51, 81, 81, 105, 195, 195, 217, 217, 251, 275, 291], "ζ = 3/4*": [14, 14, 24, 50, 50, 90, 90, 102, 192, 192, 218, 218, 252, 276, 290], "ζ = 9/8*": [17, 17, 32, 50, 50, 99, 99, 99, 188, 188, 218, 218, 252, 278, 288], "ζ = 3/2": [18, 18, 35, 50, 50, 98, 102, 102, 187, 187, 219, 219, 252, 279, 287]}}, "density_of_states": {"bin_width_cm-1": 20, "percent_of_modes": [1, 3, 9, 11, 5, 6, 9, 7, 7, 13, 7, 8, 9, 3, 0], "percent_imaginary": 2.2}, "mean_frequency_cm-1": null, "zero_point_energy_meV_per_atom": null, "vibrational_entropy_J_per_K_mol_atoms": null, "isochoric_heat_capacity_J_per_K_mol_atoms": null}, "ground_state": {"method": "r²SCAN+rVV10", "program": "our DFT code", "energy_above_hull_meV_per_atom": 76, "magnetic_order": "none"}, "notes_on_the_results": {"notes": ["There are imaginary modes at 2 of the 4 wavevectors that were calculated. The lowest calculated mode is 56i cm⁻¹ at q = (0, 1/2, 1). It has 68% of its kinetic energy on Sb and 32% on S. S moves furthest. So the crystal would distort at 0 K, unless zero-point motion prevents it. Heat can make such a structure stable, which harmonic phonons can't show.", "The optical frequencies at Γ are without the shift of the longitudinal modes, which takes none above the highest.", "The sums over the modes don't count as values, since they need every mode to be real. With every imaginary mode, which is 2.2% of all, taken as a real one of the same size, the sums over the zone give a mean frequency of 148 cm⁻¹, a zero-point energy of 27.5 meV per atom, and at 298 K an entropy of 38.4 and a heat capacity of 23.7 J/(K·mol of atoms).", "The remaining notes are on the crystal's structure and ground state.", "The crystal lies 76 meV per atom above another structure of this formula, one from the Materials Project in space group Pnma, whose strongest bonds, judged by their lengths, form chains."]}, "run_times": {"this_property": ["Our DFT code, r²SCAN+rVV10 single point (5 atoms, 512 k-points): 9 s on 4 vCPUs (AMD EPYC).", "Our DFT code, r²SCAN+rVV10 single point, 21 runs: from 9 s (5 atoms, 512 k-points) to 17 s (10 atoms, 256 k-points) on 16 vCPUs, summing to 4.8 min.", "Our DFT code, r²SCAN DFPT permittivity and Born charges with their ground state (5 atoms, 432 k-points, further k-points of its own for the field's response): 28 s on 16 vCPUs (AMD EPYC).", "phonopy, phonon spectrum and thermal properties from given force constants (5 atoms): 2 s on 4 vCPUs (AMD EPYC).", "phonopy, phonon density of states from given force constants (5 atoms): 1 s on 4 vCPUs (AMD EPYC).", "phonopy, phonon dispersion from given force constants (5 atoms): 2 s on 4 vCPUs (AMD EPYC).", "Together these used 85 vCPU-minutes."]}}